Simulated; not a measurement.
{"formula": "Ca11Bi10", "space_group": "I4/mmm", "property": "surface energy and work function", "of": {"face": "(1 0 1)", "terminations": ["half a plane of Ca, with Ca at 0.45 Å beneath it as cut", "half a plane of Ca, with 2 Bi at 0.27 Å beneath it as cut"]}, "method": {"name": "r²SCAN+rVV10 on a slab", "program": "dft", "known_error": "In our r²SCAN tests, work functions were 0.2 eV too low on average and up to 0.7 (37 faces of 16 crystals), and five elements' mean surface energies within 21% of measurement; compounds' are untested."}, "notes": ["The surface stress is rough: in our test on one face of a metal, it went from 0.8 to 1.9 N/m with the mesh and the thickness.", "The cut leaves half of one plane on each side, and a face that ends in a whole plane can have very different values.", "The cut breaks 19.8 Ca–Bi (3.22 to 3.68 Å), 6.9 Ca–Ca (3.64 to 4.05 Å) and 3.0 Bi–Bi (3.18 to 3.32 Å) bonds per nm², besides 1.5 Ca–Bi (3.83 Å) contacts, for the two new faces together.", "The slab's two sides differ, so its energy and stress are their means, and any pair of numbers is in the order of the terminations.", "The slab is bare and stoichiometric. A learned potential (PET-OMat) chose its cut and starting positions, from which r²SCAN+rVV10 relaxed it, with its middle held. A reconstruction may have been missed, and no other thickness was tried.", "The values leave out spin–orbit coupling."], "structure": {"cell": {"a": 12.224, "c": 17.661}, "sites": [["Ca", "4e", 0, 0, 0.3354], ["Ca", "8h", 0.1618, 0.1618, 0], ["Ca", "16n", 0, 0.251, 0.1902], ["Ca", "16n", 0, 0.3414, 0.3968], ["Bi", "4d", 0, 0.5, 0.25], ["Bi", "4e", 0, 0, 0.1282], ["Bi", "8h", 0.3699, 0.3699, 0], ["Bi", "8i", 0.3473, 0, 0], ["Bi", "16m", 0.2046, 0.2046, 0.3269]], "relaxed_in": "r²SCAN+rVV10", "starting_structure": "a calculated one from the Materials Project", "slab": {"atoms": 84, "thickness_A": 20.1, "surface_cell": {"a": 12.22, "b": 12.36, "gamma": 119.6}}}, "values": {"mean_surface_energy_J_per_m2": 0.7, "work_function_eV": [3.41, 3.81], "mean_tensile_surface_stress_averaged_over_directions_N_per_m": 0.8, "outer_atoms_move_out_from_slab_middle_A": [{"Ca": -0.4}, {"Ca": -0.03}]}, "ground_state": {"method": "r²SCAN+rVV10", "program": "dft", "energy_above_hull_meV_per_atom": 0, "magnetic_order": "none"}, "notes_on_the_results": {"notes": ["Another cut of this face gives 0.66 J/m², as the mean of its two sides.", "The remaining notes are on the crystal's structure and ground state.", "Spin–orbit coupling takes the ground state's density of states at the Fermi level from 0.26 to 0.18 per eV per atom."]}, "run_times": {"this_property": ["The learned potential PET-OMat, first guess at the structure, which DFT may not use (42 atoms): 10 s on 4 vCPUs (AMD EPYC).", "The learned potential PET-OMat, screening and relaxations of candidate slabs, 4 runs: from 1.7 min (at most 112 atoms, 1 face) to 8.3 min (at most 161 atoms, 5 faces) on 16 vCPUs (AMD EPYC), summing to 18 min.", "r²SCAN+rVV10 relaxation in a fixed cell, 8 runs (84 atoms, 9 k-points, cell with vacuum): from 80 s (7 steps) to 4.8 min (6 steps) on 16 vCPUs (AMD EPYC), summing to 22 min.", "r²SCAN+rVV10 single point, 11 runs: from 97 s (42 atoms, 200 k-points) to 6.0 min (84 atoms, 25 k-points, cell with vacuum) on 16 vCPUs (AMD EPYC), summing to 32 min.", "Together these used 19 vCPU-hours.", "These runs were for 8 cuts of its faces together."]}}